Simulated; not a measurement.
{"formula": "Zr9VO20", "space_group": "P1", "property": "dielectric response", "method": {"name": "r²SCAN+U (U = 1 eV on V) finite displacements for the vibrations and the Born charges, by forces and Berry phases, and HSE06 perturbation theory for the electronic permittivity, at 0 K, in its magnetic order", "program": "dft", "known_error": "In our tests of this method on magnetic insulators in which HSE06 gave a value, most of them with a U, the electronic permittivity was typically 5% from the measured one (12 crystals, whose mean errors reached 10%), and the static one typically 7% (15, many measured at room temperature, whose mean errors reached 21%)."}, "notes": ["Perturbation theory here doesn't take r²SCAN with spin, so the electronic permittivity is HSE06's, on the same structure.", "But for a few atoms, the crystal's cell is nearly 5 copies of a smaller one. The smaller cell's bands and phonon branches are folded into this one's zone, so a gap may be direct, or a state or mode lie at Γ, only by that folding.", "The indices and the reflectance, at normal incidence, hold well below the gap and above the vibrations, and the polarisability is by Clausius and Mossotti's relation. A single permittivity is a mean over directions, and the single index and the reflectance follow from the mean electronic permittivity. The principal indices are listed lowest first, and the birefringence is their spread.", "Tensors have x along a and y in the plane of a and b, and a Born tensor is that of the atom at its site's listed position, with a row for each direction of the field. An element's sites are numbered in the structure's order.", "The listed frequencies are harmonic, at Γ and transverse, with each degenerate set given once. Stability away from Γ wasn't calculated.", "The static permittivity is for a cell that keeps its shape, so it leaves out any part from a piezoelectric strain.", "The remaining notes are on the crystal's structure and ground state.", "r²SCAN+U can choose the wrong magnetic order, or give one to a crystal that really has none.", "A U can give moments to a compound with one d electron that really has none, as it does the metal SrVO₃, and VO₂, whose ions really pair."], "caution": "The crystal's structure or ground state is in some doubt; see the notes after the results.", "values": {"static_permittivity": 21.7, "electronic_permittivity": 4.66, "ionic_permittivity": 17.0, "refractive_index": 2.16, "principal_refractive_indices": [2.099, 2.144, 2.23], "birefringence": 0.132, "reflectance_below_the_gap": 0.135, "electronic_polarisability_Å3_per_formula_unit": 45.7, "static_permittivity_tensor": [[20.6, -5.3, 5.5], [-5.3, 25.0, -4.2], [5.5, -4.2, 19.4]], "electronic_permittivity_tensor": [[4.58, -0.2, 0.17], [-0.2, 4.76, -0.09], [0.17, -0.09, 4.64]], "born_charges_e": [{"site": "Zr1", "mean": 5.4, "tensor": [[5.29, -0.51, 0.07], [-0.33, 5.38, -0.17], [0.3, -0.03, 5.53]]}, {"site": "Zr2", "mean": 5.23, "tensor": [[5.17, -0.14, 0.28], [-0.15, 5.22, -0.1], [0.3, -0.25, 5.3]]}, {"site": "Zr3", "mean": 5.14, "tensor": [[4.96, -0.26, 0.61], [0.05, 5.39, -0.27], [0.33, -0.25, 5.08]]}, {"site": "Zr4", "mean": 5.31, "tensor": [[5.05, -0.19, 0.39], [-0.38, 5.53, -0.06], [0.16, -0.24, 5.35]]}, {"site": "Zr5", "mean": 5.17, "tensor": [[4.98, -0.24, 0.34], [-0.16, 5.32, -0.18], [0.37, -0.13, 5.21]]}, {"site": "Zr6", "mean": 5.15, "tensor": [[5.2, -0.7, 0.59], [-0.4, 5.33, 0.05], [0.37, -0.1, 4.92]]}, {"site": "Zr7", "mean": 5.2, "tensor": [[5.28, -0.27, 0.12], [-0.74, 5.64, -0.03], [0.02, 0.09, 4.69]]}, {"site": "Zr8", "mean": 5.18, "tensor": [[4.66, -0.22, 0.34], [-0.5, 5.56, -0.23], [0.5, -0.07, 5.3]]}, {"site": "Zr9", "mean": 5.16, "tensor": [[5.03, -0.16, 0.3], [-0.12, 5.36, -0.08], [0.63, -0.22, 5.09]]}, {"site": "V", "mean": 5.08, "tensor": [[4.64, -0.5, -0.02], [-0.49, 5.13, 0.01], [0.06, 0.11, 5.48]]}, {"site": "O1", "mean": -2.66, "tensor": [[-2.07, 0.18, 0.73], [0.14, -2.27, -0.75], [0.59, -0.81, -3.64]]}, {"site": "O2", "mean": -2.7, "tensor": [[-2.32, 0, 0.27], [-0.05, -2.4, -0.69], [0.19, -0.64, -3.38]]}, {"site": "O3", "mean": -2.58, "tensor": [[-2.46, -0.05, -0.58], [0.07, -3.42, 0.92], [-0.53, 0.95, -1.84]]}, {"site": "O4", "mean": -2.56, "tensor": [[-2.77, 0.23, -0.57], [0.23, -2.9, 0.63], [-0.58, 0.67, -2.01]]}, {"site": "O5", "mean": -2.73, "tensor": [[-2.1, 0.08, 0.22], [0.06, -2.45, -1.03], [0.2, -1.02, -3.63]]}, {"site": "O6", "mean": -2.55, "tensor": [[-2.11, 0.04, 0.28], [-0.05, -2.59, -0.37], [0.24, -0.33, -2.95]]}, {"site": "O7", "mean": -2.52, "tensor": [[-2.62, 0.74, -0.3], [0.84, -2.69, 0.81], [-0.16, 0.81, -2.24]]}, {"site": "O8", "mean": -2.59, "tensor": [[-2.7, 0.22, -0.61], [0.26, -2.94, 0.79], [-0.6, 0.88, -2.12]]}, {"site": "O9", "mean": -2.62, "tensor": [[-2.18, -0.01, 0.26], [-0.03, -2.39, -0.48], [0.25, -0.5, -3.28]]}, {"site": "O10", "mean": -2.66, "tensor": [[-2.11, 0.01, 0.27], [-0.04, -2.53, -0.47], [0.27, -0.62, -3.33]]}, {"site": "O11", "mean": -2.5, "tensor": [[-3.3, 0.32, -0.88], [0.32, -2.57, 0.53], [-0.73, 0.62, -1.62]]}, {"site": "O12", "mean": -2.49, "tensor": [[-2.81, 0.15, -0.63], [0.17, -2.87, 0.7], [-0.67, 0.79, -1.79]]}, {"site": "O13", "mean": -2.57, "tensor": [[-2.24, 0.07, 0.36], [0.04, -2.45, -0.65], [0.3, -0.68, -3.01]]}, {"site": "O14", "mean": -2.64, "tensor": [[-2.45, 0.03, 0.12], [0.04, -2.24, -0.55], [0.16, -0.65, -3.23]]}, {"site": "O15", "mean": -2.56, "tensor": [[-2.78, 0.24, -0.5], [0.35, -2.97, 0.69], [-0.5, 0.69, -1.94]]}, {"site": "O16", "mean": -2.64, "tensor": [[-2.96, 0.3, -0.79], [0.29, -3.11, 0.72], [-0.55, 0.73, -1.85]]}, {"site": "O17", "mean": -2.65, "tensor": [[-2.25, 0.02, 0.28], [-0.04, -2.39, -0.5], [0.19, -0.59, -3.31]]}, {"site": "O18", "mean": -2.59, "tensor": [[-2.3, 0.13, 0.33], [0.13, -2.48, -0.61], [0.19, -0.62, -2.98]]}, {"site": "O19", "mean": -2.6, "tensor": [[-2.93, 0.38, -0.66], [0.29, -3.04, 0.64], [-0.55, 0.65, -1.83]]}, {"site": "O20", "mean": -2.64, "tensor": [[-2.8, 0.15, -0.62], [0.2, -3.16, 0.71], [-0.73, 0.77, -1.95]]}], "infrared_active_frequencies_cm-1": [96, 107, 119, 122, 133, 137, 144, 151, 160, 163, 164, 167, 174, 176, 180, 187, 191, 198, 207, 224, 233, 241, 247, 249, 254, 259, 264, 274, 277, 284, 284, 288, 297, 298, 315, 318, 323, 329, 337, 337, 342, 346, 348, 354, 360, 362, 376, 381, 394, 399, 409, 412, 428, 441, 450, 450, 456, 466, 471, 483, 491, 493, 511, 519, 520, 530, 535, 546, 556, 560, 560, 577, 583, 589, 598, 612, 632, 639, 642, 692, 697, 706, 714, 720, 721, 731, 747], "permittivity_that_each_adds": [0.37, 0.07, 0.03, 0.08, 0.07, 0.11, 0.21, 0.36, 0.1, 0.04, 0.4, 0.5, 0.24, 0.16, 1.45, 2.83, 0.14, 0.11, 0.01, 0.18, 0.01, 0.02, 0.01, 0.09, 0.03, 0.04, 0.19, 0.3, 0.18, 0.08, 0.35, 0.02, 0.0, 0.03, 0.05, 0.02, 0.05, 0.64, 0.33, 0.35, 0.23, 0.15, 0.01, 0.13, 0.13, 0.17, 0.1, 0.61, 0.25, 0.15, 0.12, 0.13, 0.43, 0.17, 0.19, 0.13, 1.95, 0.06, 0.76, 0.45, 0.14, 0.06, 0.03, 0.07, 0.01, 0.01, 0.01, 0.0, 0.01, 0.01, 0.0, 0.0, 0.0, 0.01, 0.01, 0.0, 0.04, 0.0, 0.0, 0.0, 0.0, 0.0, 0.0, 0.0, 0.0, 0.0, 0.0], "other_optical_frequencies_cm-1": [], "highest_polar_longitudinal_frequency_cm-1": 783}, "structure": {"cell": {"a": 6.427, "b": 6.939, "c": 8.3, "alpha": 80.92, "beta": 84.92, "gamma": 72.43}, "sites": [["Zr", "1a", 0, 0, 0], ["Zr", "1a", 0.0318, 0.4813, 0.9491], ["Zr", "1a", 0.2327, 0.2732, 0.5598], ["Zr", "1a", 0.3909, 0.594, 0.2152], ["Zr", "1a", 0.4432, 0.0791, 0.1481], ["Zr", "1a", 0.5786, 0.4105, 0.8057], ["Zr", "1a", 0.616, 0.8955, 0.7501], ["Zr", "1a", 0.7966, 0.1853, 0.4125], ["Zr", "1a", 0.8362, 0.6796, 0.3468], ["V", "1a", 0.1647, 0.7742, 0.6116], ["O", "1a", 0.0112, 0.8168, 0.8068], ["O", "1a", 0.0296, 0.6595, 0.1347], ["O", "1a", 0.1173, 0.0344, 0.4837], ["O", "1a", 0.1146, 0.2124, 0.1082], ["O", "1a", 0.1905, 0.6266, 0.431], ["O", "1a", 0.2198, 0.4663, 0.7364], ["O", "1a", 0.3006, 0.051, 0.7471], ["O", "1a", 0.3212, 0.8562, 0.054], ["O", "1a", 0.4003, 0.4161, 0.0213], ["O", "1a", 0.42, 0.2582, 0.34], ["O", "1a", 0.4631, 0.692, 0.6561], ["O", "1a", 0.5148, 0.8125, 0.3076], ["O", "1a", 0.596, 0.2236, 0.6202], ["O", "1a", 0.6412, 0.0562, 0.9395], ["O", "1a", 0.7165, 0.4556, 0.2483], ["O", "1a", 0.7084, 0.6231, 0.8981], ["O", "1a", 0.8078, 0.0145, 0.2203], ["O", "1a", 0.8095, 0.8597, 0.5361], ["O", "1a", 0.9042, 0.2719, 0.8514], ["O", "1a", 0.9103, 0.41, 0.5064]], "relaxed_in": "r²SCAN+U (U = 1 eV on V)", "starting_structure": "a calculated one from the Alexandria database"}, "ground_state": {"method": "r²SCAN+U", "program": "dft", "energy_above_hull_meV_per_atom": 49, "magnetic_order": "ferromagnetic", "kind_of_order_is_decided_in_this_method": false}, "notes_on_the_results": {"notes": ["Of the 17.0 that the ions add to the mean permittivity, 2.83 comes from the vibration at 187 cm⁻¹ (kinetic energy 53% Zr and 45% O), 1.95 from that at 456 cm⁻¹ (80% O and 13% Zr) and 1.45 from that at 180 cm⁻¹ (63% Zr and 34% O). The lowest vibration that adds 0.1 or more is at 96 cm⁻¹ (54% Zr, 33% O and 14% V), and adds 0.37. The polar vibrations' mean frequency, weighted by what each adds and taken over inverse squares, is 222 cm⁻¹.", "The lowest optical vibration's kinetic energy is 54% Zr, 33% O and 14% V, and the highest one's 93% O.", "For comparison, the crystal was relaxed again and calculated wholly in PBEsol, with a U of 2.4 eV on V. Its volume there is 1.2% smaller. Its gap on the k-mesh is then 1.35 eV. That gives a mean electronic permittivity of 5.42 and a static one of 21.2, with the lowest vibration at 103 cm⁻¹. That relaxation, and any run in PBEsol with phonons or Berry phases, count in this record's times, but not in its values.", "The remaining notes are on the crystal's structure and ground state.", "The magnetic order is undecided, since the lowest states are too close to rank with confidence."]}, "run_times": {"this_property": ["r²SCAN+U finite-difference Γ-point phonons with their ground state (30 atoms, 48 k-points, spin-polarised): 61 min on 16 vCPUs (AMD EPYC).", "r²SCAN+U single point with Berry-phase polarisation, 181 runs (30 atoms, 100 k-points, spin-polarised): 50 to 91 s each on 16 vCPUs (AMD EPYC), summing to 3.7 h.", "HSE06 single point (30 atoms, 18 k-points, spin-polarised): 12 min on 16 vCPUs (AMD EPYC).", "HSE06 DFPT permittivity and Born charges with their ground state (30 atoms, 18 k-points, further k-points of its own for the field's response, spin-polarised): 9.4 min on 32 vCPUs (AMD EPYC).", "PBEsol+U single point, 3 runs (30 atoms, spin-polarised): from 19 s (32 k-points) to 80 s (120 k-points) on 16 vCPUs (AMD EPYC), summing to 2.1 min.", "PBEsol+U search for the lowest filling of the orbitals (30 atoms, 8 k-points, spin-polarised, light settings): 1.7 min on 4 vCPUs (AMD EPYC).", "PBEsol+U relaxation (30 atoms, 32 k-points, spin-polarised, 13 steps): 77 s on 16 vCPUs (AMD EPYC).", "PBEsol+U single point with band energies, 2 runs (30 atoms, 120 k-points, spin-polarised): 91 s (bands at 47 k-points) and 1.8 min (bands at 132 k-points) on 16 vCPUs (AMD EPYC).", "PBEsol+U DFPT Γ-point phonons, permittivity and Born charges with their ground state (30 atoms, 75 k-points, further k-points of its own for the field's response, spin-polarised): 22 min on 16 vCPUs (AMD EPYC).", "Together these used 91 vCPU-hours."]}}